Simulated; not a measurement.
{"formula": "Ba4MgSi2N6", "space_group": "Fddd", "property": "point defect", "of": {"defect": "interstitial H"}, "method": {"name": "r²SCAN supercell at one k-point, searched from several starting structures in PBEsol, relaxed in VASP, given its energies by single points in our DFT code, corrected for its size, and set against HSE06's band edges", "program": "VASP 6.6.1 for the supercells' structures, with our DFT code for their energies, our DFT code for the band edges and the permittivity, and pydefect 0.10.1 for the correction", "known_error": "Hydrogen's levels were 0.07 eV from measured ones on average in eight semiconductors; formation energies were 0.5 eV off for Schottky and Frenkel pairs, nearly all in halides, and a like calculation of neutral oxygen vacancies was 0.8 eV off. All those tests but the oxygen vacancies' had VASP's energies for the supercells, and not our DFT code's. The cells weren't relaxed again in our DFT code, which would usually change the energies only slightly."}, "notes": ["Charges from +1 to −1 were calculated, in a supercell of 78 atoms whose images lie 11.4 Å apart. There, at one mean-value k-point, away from Γ, VASP relaxed twelve defect structures with PBEsol, and then, with r²SCAN, the best at each charge that the defect held. A relaxation stops, often at its first step in the second functional, once it is predicted to gain under 4 meV more in the first or 8 meV in the second, and that gain is counted. One that runs out of steps may have up to 50 meV left. The size correction (after Kumagai and Oba) uses a static permittivity of 19 to 26 by axis.", "Only its likeliest places were calculated, so a lower one may have been missed. Only the nearest neighbours are listed, so longer bonds may be left out. HSE06 often makes so wide a gap too narrow, by a few tenths of an eV or, in the widest, by over 2 eV, so levels may lie further from one edge or both than is given, and one just inside the true gap may be missed. The edges' error also passes into the formation energies of charged states, and of those with a shallow or localised carrier.", "The remaining notes are on the crystal's structure and ground state.", "The gap in r²SCAN is typically 20 to 30% too narrow, by our tests."], "structure": {"origin_choice": 2, "cell": {"a": 7.89, "b": 11.363, "c": 20.414}, "sites": [["Ba", "16g", 0.125, 0.125, 0.2938], ["Ba", "16g", 0.125, 0.125, 0.4749], ["Mg", "8a", 0.125, 0.125, 0.125], ["Si", "16e", 0.4671, 0.125, 0.125], ["N", "16f", 0.125, 0.5099, 0.125], ["N", "32h", 0.0855, 0.3705, 0.4431]], "relaxed_in": "r²SCAN", "starting_structure": "a calculated one from the Materials Project"}, "values": {"host_band_gap_eV": 2.56, "stable_charges": [1, -1], "transition_levels": [{"charges": "+1/-1", "above_valence_band_eV": 1.48, "below_conduction_band_eV": 1.07}], "formation_energy_with_fermi_level_at_valence_band_top_eV": {"+1": -0.67, "-1": 2.29}, "formation_energy_with_fermi_level_in_mid_gap_eV": 0.61, "growth_for_these_energies": {"favours_the_defect": "most", "chemical_potentials_from_elements_at_0_K_eV": {"H": -0.71}, "in_equilibrium_with": ["N₂ gas at 1000 K and 1 bar", "solid BaSiN₂ from the Materials Project", "solid Ba₃SiN₃H (structure by analogy)", "solid BaMg₃SiN₄ (structure by analogy)"]}}, "ground_state": {"method": "r²SCAN", "program": "our DFT code", "energy_above_hull_meV_per_atom": 0, "magnetic_order": "none"}, "notes_on_the_results": {"notes": ["Aligned by the mean electrostatic potential, HSE06's valence-band top lies 0.51 eV below r²SCAN's, and its conduction-band bottom 0.16 eV above r²SCAN's, whose gap is 1.89 eV with the supercell's settings. Unless it is said below, a deep level stays put while those edges move, so its depth changes by that edge's shift.", "The formation energies and levels are from single points in our DFT code with r²SCAN, at the same k-point, on the structures that VASP relaxed: the perfect cell's and the defect's at charges of +1 and −1. The elements' energies are our DFT code's too, as the chemical potentials are. The structures, the spins and the orbitals that decide which states count are VASP's. So are r²SCAN's own gap and band edges above.", "The level (+1/−1) takes more than one electron at once (negative U), and there the charge 0 lies 1.05 eV higher by a hydrogen-like estimate.", "At a charge of +1, it has 1 N at 1.02 Å. At a charge of −1, it has 1 Mg at 1.82 Å and 2 Ba at 2.64 to 2.67 Å.", "H₂ and N₂ are taken as no richer than at 1000 K and 1 bar, and all else is at 0 K. With the Fermi level less than 0.67 eV above the valence-band top, or less than 0.26 eV below the conduction-band bottom, its energy is below zero, so it would form until it had pushed the Fermi level back."]}, "run_times": {"this_property": ["Our DFT code, r²SCAN single point, 4 runs: from 19 s (26 atoms, 24 k-points) to 33 s (79 atoms, 1 k-point, charged cell) on 4 vCPUs, summing to 1.8 min.", "Our DFT code, HSE06 single point with band energies (26 atoms, 24 k-points, bands at 3 k-points): 3.1 min on 16 vCPUs (AMD EPYC).", "Our DFT code, r²SCAN single point with band energies (26 atoms, 63 k-points, bands at 4 k-points): 8 s on 16 vCPUs (AMD EPYC).", "Our DFT code, r²SCAN DFPT Γ-point phonons, permittivity and Born charges with their ground state (26 atoms, 45 k-points, further k-points of its own for the field's response): 74 s on 16 vCPUs (AMD EPYC).", "pydefect, finite-size charge corrections, 14 runs: 2 to 3 s each on 4 vCPUs, summing to 32 s.", "Its runs, timed or not, include those on the perfect crystal, and any on an element, but not those behind its hull of competing phases."]}}